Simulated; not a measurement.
{"formula": "Sn(SeO3)2", "space_group": "P2_1/c", "property": "point defect", "of": {"defect": "interstitial O"}, "method": {"name": "HSE06 supercell at one k-point, with the atoms held where r²SCAN left them after a search in PBEsol, and corrected for its size", "program": "VASP 6.6.1, with our DFT code for the band gap and the permittivities, and pydefect 0.10.1 for the correction", "known_error": "This sort of defect wasn't checked systematically, but donors' levels deeper than 0.1 eV were 0.3 eV from measured ones on average, and anion vacancies' 0.5 eV."}, "notes": ["Charges from +2 to −2 were calculated, in a supercell of 54 atoms whose images lie 9.6 Å apart. There, at one mean-value k-point, away from Γ, VASP relaxed 16 defect structures with PBEsol, and then, with r²SCAN, the best at each charge that the defect held. A relaxation stops, often at its first step in the second functional, once it is predicted to gain under 4 meV more in the first or 8 meV in the second, and that gain is counted. One that runs out of steps may have up to 50 meV left. The size correction (after Kumagai and Oba) uses a static permittivity of 5.3 to 12.5 by axis.", "VASP then ran HSE06 on six of the defect's structures and on the perfect cell, with the atoms held. Those are the states that were stable in r²SCAN or might become so, and the hybrid hasn't tested any other charge. The valence-band top is the perfect cell's highest level, moved by r²SCAN's step from its k-point to the true top, and the gap of 5.0 eV is HSE06's by our DFT code. These values leave out spin–orbit coupling, which hardly changes the ground state's gap.", "Only its likeliest places were calculated, so a lower one may have been missed. Only the nearest neighbours are listed, so longer bonds may be left out.", "The remaining notes are on the crystal's structure and ground state.", "The gap in r²SCAN is typically 20 to 30% too narrow, by our tests."], "caution": "Some of these results are doubtful; see the notes after them.", "values": {"host_band_gap_eV": 4.95, "stable_charges": [2, 0, -2], "transition_levels": [{"charges": "+2/0", "above_valence_band_eV": 0.28, "below_conduction_band_eV": 4.67}, {"charges": "0/-2", "above_valence_band_eV": 3.62, "below_conduction_band_eV": 1.33}]}, "structure": {"cell": {"a": 4.811, "b": 8.594, "c": 7.036, "beta": 111.43}, "sites": [["Sn", "2a", 0, 0, 0], ["Se", "4e", 0.3616, 0.1509, 0.6883], ["O", "4e", 0.0827, 0.0646, 0.7433], ["O", "4e", 0.2782, 0.1567, 0.1984], ["O", "4e", 0.3493, 0.6538, 0.5794]], "relaxed_in": "r²SCAN", "starting_structure": "a calculated one from the Materials Project"}, "ground_state": {"method": "r²SCAN", "program": "our DFT code", "energy_above_hull_meV_per_atom": 0, "magnetic_order": "none"}, "notes_on_the_results": {"notes": ["As the Fermi level rises through the gap, the defect's charge goes from +2 to 0, then −2. (+2/0) lies 0.28 eV above the valence-band top and 4.67 eV below the conduction-band bottom. It takes more than one electron at once (negative U), and there the charge +1 lies 0.24 eV higher. (0/−2) lies 3.62 eV above the valence-band top and 1.33 eV below the conduction-band bottom. It takes more than one electron at once (negative U), and there the charge −1 lies 0.68 eV higher.", "Counting from the valence-band top, the study from r²SCAN's energies, in the same gap, has (+2/0) at 0.27 eV; (0/−2) at 3.41 eV.", "At a charge of −2, it has 1 Se at 1.80 Å and 1 Sn at 2.05 Å. At a charge of 0, it has 1 Se at 1.59 Å. At a charge of +2, it has 1 O at 1.42 Å, and 2 O atoms have moved 0.8 to 0.9 Å off their sites.", "At a charge of +1, HSE06 leaves a force of 0.9 eV/Å, net of any in the perfect cell, on an atom of a localised state that misses being stable by 0.24 eV, so that state might gain up to some tenths of an eV by relaxing.", "That near the valence-band top, and at so high a charge, (+2/0) may not lie in the gap at all, given the error of the correction for the cell's size.", "In the study in r²SCAN, the last hole at a charge of +2 is bound hardly more deeply, if at all, than one that traps itself in the perfect crystal, which gains 0.57 eV with its self-interaction avoided. So it may belong or pass to the host, and that charge may not be stable. HSE06 often makes so wide a gap too narrow, by a few tenths of an eV or, in the widest, by over 2 eV, so levels may lie further from one edge or both than is given, and one just inside the true gap may be missed.", "Another form of this crystal is 3 meV per atom lower, so this one may be unstable to a distortion that this supercell can't hold."]}, "run_times": {"this_property": ["Our DFT code, r²SCAN single point (18 atoms, 40 k-points): 13 s on 4 vCPUs (AMD EPYC).", "Our DFT code, HSE06 single point with band energies (18 atoms, 24 k-points, bands at 2 k-points): 61 s on 16 vCPUs (AMD EPYC).", "Our DFT code, r²SCAN single point with band energies (18 atoms, 72 k-points, bands at 4 k-points): 25 s on 4 vCPUs (AMD EPYC).", "Our DFT code, r²SCAN DFPT Γ-point phonons, permittivity and Born charges with their ground state (18 atoms, 40 k-points, further k-points of its own for the field's response): 45 s on 16 vCPUs (AMD EPYC).", "pydefect, finite-size charge corrections, 27 runs: 2 to 3 s each on 4 vCPUs, summing to 59 s.", "Its runs, timed or not, include those on the perfect crystal, and the semilocal search for the defect's structures."]}}